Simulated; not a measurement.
{"formula": "LaRh6Sb4", "space_group": "P-6m2", "property": "plasma frequency and Fermi velocity", "method": {"name": "r²SCAN", "program": "The DFT code and BoltzTraP2 26.3.1", "known_error": "In our tests on 28 metals, its plasma frequencies missed the measured ones by 13% in the median and were mostly too high, most of all in the magnets Fe and FeSn, at 1.7 and 2.6 times the measured."}, "notes": ["BoltzTraP2 interpolated the bands from 3648 irreducible k-points. The sums over the Fermi surface are at 300 K, without spin–orbit coupling. The plasma frequency is Drude's, unscreened. All electrons are taken to have one mean free path λ, which isn't calculated. Correlations that make electrons heavier are left out."], "values": {"plasma_frequency_eV": 2.56, "rms_fermi_velocity_1e5_m_per_s": 3.05, "resistivity_times_mean_free_path_1e-16_ohm_m2": 25.0, "lowest_plasma_frequency_eV": 2.38, "highest_plasma_frequency_eV": 2.87, "resistivity_times_mean_free_path_along_best_axis_1e-16_ohm_m2": 20.5, "resistivity_times_mean_free_path_along_worst_axis_1e-16_ohm_m2": 28.2}, "structure": {"cell": {"a": 7.576, "c": 4.083}, "sites": [["La", "1a", 0, 0, 0], ["Rh", "3j", 0.5349, 0.4651, 0], ["Rh", "3k", 0.2016, 0.7984, 0.5], ["Sb", "1c", "1/3", "2/3", 0], ["Sb", "3k", 0.8074, 0.1926, 0.5]], "relaxed_in": "r²SCAN", "starting_structure": "a calculated one from the Open Quantum Materials Database"}, "ground_state": {"method": "r²SCAN", "program": "dft", "energy_above_hull_meV_per_atom": 0, "magnetic_order": "none"}, "notes_on_the_results": {"notes": ["The plasma frequency is 2.38 eV in the ab plane and 2.87 along c, with a root mean square of 2.56. On their own k-mesh, these sums have 0.50 states per eV and atom at the Fermi level.", "The resistivity times λ is 28.2 × 10⁻¹⁶ Ω m² in the ab plane and 20.5 along c, with a harmonic mean of 25.0."]}, "run_times": {"this_property": ["r²SCAN single point with band energies (11 atoms, 270 k-points, bands at 49 k-points): 23 s on 4 vCPUs (AMD EPYC).", "r²SCAN single point with band energies, 14 runs (11 atoms, 270 k-points): from 14 s (bands at 108 k-points) to 55 s (bands at 912 k-points) on 16 vCPUs (AMD EPYC), summing to 9.5 min.", "BoltzTraP2, band interpolation and Boltzmann transport, 5 runs (11 atoms, 5 bands): from 2 s (228 irreducible k-points) to 15 s (1,403 irreducible k-points) on 4 vCPUs (AMD EPYC), summing to 27 s.", "BoltzTraP2, band interpolation and Boltzmann transport (11 atoms, 5 bands, 3,648 irreducible k-points): 98 s on 32 vCPUs (AMD EPYC).", "Together these used 3.5 vCPU-hours."]}}